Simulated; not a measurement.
{"formula": "SrHfS3", "space_group": "Pnma", "property": "band gap", "method": {"name": "HSE06, without phonons or spin–orbit coupling, but for the values that name the coupling", "program": "dft", "known_error": "In our tests on 150 semiconductors to which it gave 1 to 4 eV, HSE06 missed the measured gap by 0.3 eV on average, and was up to about 1 eV too narrow in ionic ones."}, "notes": ["The change that spin–orbit coupling makes to the gap is from HSE06 made self-consistent with it.", "The remaining notes are on the crystal's structure and ground state.", "A crystal with this formula and space group has been made, but this one began from another, predicted structure, and needn't have the same arrangement of atoms."], "values": {"band_gap_eV": 1.51, "gap_type": "direct", "valence_top_at": "Γ", "conduction_bottom_at": "Γ", "least_direct_gap_eV": 1.51, "band_gap_with_spin_orbit_eV": 1.51, "least_direct_gap_with_spin_orbit_eV": 1.51}, "structure": {"cell": {"a": 8.609, "b": 3.805, "c": 13.92}, "sites": [["Sr", "4c", 0.0616, 0.25, 0.1795], ["Hf", "4c", 0.3287, 0.25, 0.944], ["S", "4c", 0.2104, 0.25, 0.7853], ["S", "4c", 0.3354, 0.25, 0.5134], ["S", "4c", 0.4855, 0.25, 0.1048]], "relaxed_in": "r²SCAN", "starting_structure": "a calculated one from the Open Quantum Materials Database"}, "ground_state": {"method": "r²SCAN", "program": "dft", "energy_above_hull_meV_per_atom": 0, "band_gap_eV": 1.02, "band_gap_with_spin_orbit_eV": 1.02, "magnetic_order": "none"}, "run_times": {"this_property": ["HSE06 single point with band energies (20 atoms, 32 k-points, bands at 1 k-point): 28 s on 32 vCPUs (Intel Xeon).", "HSE06 single point (20 atoms, 10 k-points): 15 s on 16 vCPUs (AMD EPYC).", "HSE06+SOC single point (20 atoms, 10 k-points): 2.1 min on 16 vCPUs (AMD EPYC).", "Together these used 52 vCPU-minutes."]}}